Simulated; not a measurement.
{"formula": "CaLaPuO6", "space_group": "P-31c", "property": "effective masses", "method": {"name": "r²SCAN without spin–orbit coupling or phonons, as the bare bands' conductivity masses, averaged over each edge's carriers at 300 K", "program": "The DFT code and BoltzTraP2 26.3.1"}, "notes": ["A carrier's mass is the harmonic mean over directions.", "The distance to the next band is the least at one k-point, among the states within 0.1 eV of the edge.", "The moments are held in their order, which a real crystal may have lost at 300 K. Another order, even of nearly the same energy, can halve or double a heavy mass.", "Values are capped at 50 mₑ. A heavier mass is only rough, and the interpolation's noise can make it far too light.", "In reality an actinide's 5f bands are much changed by spin–orbit coupling and by correlation, which are left out, so the figures for any edge that is made of them are only a rough guide.", "Coordinates of k are in the reciprocal axes of the conventional cell.", "The remaining notes are on the crystal's structure and ground state.", "A partly filled 5f shell has several states in r²SCAN, and a calculation can end in one that is up to 0.1 eV per atom above the lowest, with another gap and another ranking of the magnetic orders.", "r²SCAN puts the filled 5f levels of plutonium too high and the empty ones too low, so the real gap may be much wider than r²SCAN's, as it was by 1.5 to 2 eV in our tests of three dioxides.", "With spin–orbit coupling a gap in r²SCAN is usually too narrow, so it needn't be nearer the real one than the gap without.", "r²SCAN can choose the wrong magnetic order, or give one to a crystal that really has none."], "caution": "Some of these results are doubtful; see the notes after them.", "structure": {"cell": {"a": 5.747, "c": 9.81}, "sites": [["Ca", "2c", "1/3", "2/3", 0.25], ["La", "2b", 0, 0, 0], ["Pu", "2d", "2/3", "1/3", 0.25], ["O", "12i", 0.0424, 0.3765, 0.6377]], "relaxed_in": "r²SCAN", "starting_structure": "a calculated one from the Alexandria database"}, "values": {"electron_mass_mₑ": "over 50", "electron_masses_by_direction_mₑ": {"in the ab plane": 47, "along c": "over 50"}, "electron_density_of_states_mass_mₑ": 33, "effective_density_of_conduction_states_at_300_K_per_cm3": 4.8e+21, "conduction_bottom_at": "near k = (0.3, 0, 0)", "distance_to_the_next_conduction_band_of_its_spin_eV": 0.02, "hole_mass_mₑ": 3.0, "hole_masses_by_direction_mₑ": {"in the ab plane": 6.9, "along c": 1.4}, "hole_density_of_states_mass_mₑ": 3.5, "effective_density_of_valence_states_at_300_K_per_cm3": 1.7e+20, "valence_top_at": "Γ", "distance_to_the_next_valence_band_of_its_spin_eV": 0.19}, "ground_state": {"method": "r²SCAN", "program": "dft", "energy_above_hull_meV_per_atom": 45, "magnetic_order": "antiferromagnetic", "kind_of_order_is_decided_in_this_method": false}, "notes_on_the_results": {"notes": ["Electrons, whose edge lies at a point near k = (0.3, 0, 0): 47.1 mₑ in the ab plane and 180 along c, with a harmonic mean of 63. Their density-of-states mass, with all bands and valleys, is 33.3 mₑ. At the edge's own wavevector, the next band of its spin lies 0.08 eV higher. Among the states within 0.1 eV of the edge, that vertical distance falls to about 0.02 eV.", "The remaining notes are on the crystal's structure and ground state.", "The ground state's moments on plutonium are the spins alone, without the orbital moments that spin–orbit coupling brings. The real moments on plutonium, and their order, may be quite different, or they may vanish.", "The magnetic order is undecided, since the lowest states are too close to rank with confidence.", "The gap depends on the order: in r²SCAN and on the same k-points, another state, with a net moment of 1.0 μB per formula unit, has a gap that is 0.05 eV narrower."], "on_the_method": {"known_error": "We have no test on magnets or on bands as narrow as its electrons' and holes', whose masses depend strongly on the functional, and whose real carriers often hop as small polarons."}}, "run_times": {"this_property": ["r²SCAN single point with band energies, 6 runs (18 atoms, 196 k-points, spin-polarised): from 27 s (bands at 32 k-points) to 88 s (bands at 320 k-points) on 16 vCPUs, summing to 6.3 min.", "BoltzTraP2, band interpolation and Boltzmann transport (18 atoms, 24 bands, 179 irreducible k-points): 17 s on 4 vCPUs (AMD EPYC).", "Together these used 1.7 vCPU-hours."]}}